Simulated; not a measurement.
{"formula": "Ta6MoFe", "space_group": "I4/mmm", "property": "electric field gradients and quadrupole couplings", "method": {"name": "r²SCAN", "program": "dft", "known_error": "In our tests on 74 crystals, none a known magnet or with a U, 83 quadrupole couplings lay typically 10% from the measured ones, but small ones can be far off, and in four salts with nearly degenerate d orbitals Fe's Mössbauer splittings were mostly 1.6 to 3 times too large."}, "notes": ["The gradients are for atoms at rest. Vzz is the tensor's principal value of largest size. A coupling is the size of eQVzz/h, for the isotope's tabulated quadrupole moment Q (Stone, IAEA, INDC(NDS)-0833, 2021). A site's number counts its element's sites in the structure's order.", "Spin–orbit coupling is left out, which can move the gradients at and beside Ta. In our tests it moved some heavy elements' by next to nothing, and Bi's in Bi₂Se₃ by over half.", "The gradients are those of the magnetic state, whose order, uneven filling of the orbitals or slight distortion can give a site a gradient or an asymmetry that the structure's symmetry forbids. Where it makes a site's atoms differ, the largest is given. An NQR line leaves out the hyperfine field of that order, which would split it.", "The remaining notes are on the crystal's structure and ground state.", "r²SCAN puts the magnetic metals Cr, Fe and Co too low in energy beside many of their compounds, so one that has been made can seem unstable, most of all where that element is among its competing phases.", "r²SCAN can give a metal moments that are too large, or that the real one lacks, and can choose the wrong order."], "caution": "Some of these results are doubtful; see the notes after them.", "structure": {"cell": {"a": 4.509, "c": 13.221}, "sites": [["Ta", "4e", 0, 0, 0.2496], ["Ta", "8g", 0, 0.5, 0.1176], ["Mo", "2a", 0, 0, 0], ["Fe", "2b", 0, 0, 0.5]], "relaxed_in": "r²SCAN", "starting_structure": "a calculated one from the Alexandria database"}, "values": {"sites": {"Ta1": {"Vzz_1e21_V_per_m2": 10.6, "asymmetry": 0.04, "isotope": "181Ta", "quadrupole_coupling_size_MHz": 814, "highest_NQR_line_MHz": 174}, "Ta2": {"Vzz_1e21_V_per_m2": 2.91, "asymmetry": 0.07, "isotope": "181Ta", "quadrupole_coupling_size_MHz": 223, "highest_NQR_line_MHz": 47.8}, "Mo": {"Vzz_1e21_V_per_m2": -8.06, "asymmetry": 0.0, "Vzz_axis": "along c", "isotope": "95Mo", "quadrupole_coupling_size_MHz": 4.29, "highest_NQR_line_MHz": 1.29}, "Fe": {"Vzz_1e21_V_per_m2": null}}}, "ground_state": {"method": "r²SCAN", "program": "dft", "energy_above_hull_meV_per_atom": 37, "magnetic_order": "antiferromagnetic"}, "notes_on_the_results": {"notes": ["In 10²¹ V/m², Vzz comes out as +0.19 (asymmetry 0.56) at Fe. That isn't given as a value, since it changes much with the k-points.", "By Löwdin's projections, Mo's d orbitals hold 5.54 electrons, and dxy + dx²−y² − (dxz + dyz)/2 − dz² is −0.04, with z along the axis of Vzz. These counts move charge from anions to cations, so they compare only between sites with like neighbours, and to about 0.03 electron. A positive imbalance makes Vzz more positive, but uneven p orbitals, which aren't counted, often outweigh it.", "At Ta1 and Ta2, a coarser mesh of k-points may change the gradient by up to a quarter, or by 0.04 × 10²¹ V/m² where it is small."]}, "run_times": {"this_property": ["r²SCAN single point with electric field gradients, 2 runs (16 atoms, spin-polarised): 53 s (320 k-points) and 85 s (720 k-points) on 16 vCPUs (AMD EPYC).", "r²SCAN single point (16 atoms, 400 k-points, spin-polarised): 74 s on 16 vCPUs (AMD EPYC).", "Together these used 57 vCPU-minutes."]}}